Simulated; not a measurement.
{"formula": "Eu9MgB20O41S2", "space_group": "P6_3/m", "property": "the elastic constants, and the bulk, shear and Young's moduli", "method": {"name": "small strains, starting from the crystal as relaxed in r²SCAN+D3", "program": "our DFT code", "run_in": "r²SCAN+D3", "as_run": ["Our DFT code strained the relaxed crystal, in r²SCAN+D3."], "in_general": "The cell is strained slightly along each independent direction, its atoms are relaxed, and the elastic constants are read from the stresses, in the ground state's own method and magnetic order. The moduli are Hill's means for a dense polycrystal at 0 K. They say how a perfect crystal gives at first, and nothing of when it yields or breaks. Our DFT code, VASP or ABINIT gives the forces and stresses, and our own scripts fit the constants to them. Outside our DFT code they also relax the atoms, and they correct VASP's stress for its cutoff.", "caveats": ["The ground state's runs didn't search the filling of the open d or f shell, so a state of lower energy, perhaps with a gap, may have been missed."]}, "notes": ["Our DFT code strained the relaxed crystal, in r²SCAN+D3."], "structure": {"cell": {"a": 8.245, "c": 24.943}, "sites": [["Eu", "6h", 0.0842, 0.3153, 0.25], ["Eu", "12i", 0.1079, 0.7689, 0.6017], ["Mg", "2b", 0, 0, 0], ["B", "4f", "1/3", "2/3", 0.5287], ["B", "12i", 0.1363, 0.5014, 0.7], ["B", "12i", 0.1332, 0.7268, 0.0393], ["B", "12i", 0.145, 0.6281, 0.1345], ["O", "4f", "1/3", "2/3", 0.5862], ["O", "6h", 0.4184, 0.392, 0.25], ["O", "12i", 0.0275, 0.3984, 0.6548], ["O", "12i", 0.0782, 0.8524, 0.053], ["O", "12i", 0.1166, 0.5938, 0.0756], ["O", "12i", 0.179, 0.6968, 0.6969], ["O", "12i", 0.1857, 0.4812, 0.1524], ["O", "12i", 0.201, 0.729, 0.5113], ["S", "4e", 0, 0, 0.1808]], "relaxed_in": "r²SCAN+D3", "starting_structure": "a measured one from the Crystallography Open Database"}, "values": {"bulk_modulus_in_GPa": null, "shear_modulus_in_GPa": null, "Young's_modulus_in_GPa": null}, "notes_on_the_results": {"notes": ["Stiffness: no result. A strained cell's electrons did not reach self-consistency."]}, "run_times": {"this_calculation": ["Our DFT code, r²SCAN+D3 relaxation in a fixed cell for the elastic constants, with its SCF unconverged (146 atoms, 50 k-points, spin-polarised): 72 min on 16 vCPUs (AMD EPYC).", "Our DFT code, r²SCAN+D3 relaxation in a fixed cell for the elastic constants, with its SCF unconverged, 4 runs (146 atoms, 50 k-points, spin-polarised): 32 min to 1.7 h each on 32 vCPUs (AMD EPYC), summing to 4.2 h.", "Our DFT code, r²SCAN+D3 relaxation in a fixed cell for the elastic constants, 2 runs (146 atoms, 50 k-points, spin-polarised, 9 steps): 93 min to 1.8 h each on 16 vCPUs (AMD EPYC).", "Together these used 207 vCPU-hours."]}}